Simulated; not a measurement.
{"series": "Capture at the levels of In_C in diamond", "what_changes": "the charge", "about": "These values are gathered from the members' own records, and the series may have further members that aren't given here. A pair of members is compared in the methods that have both. The methods disagree on it if two put it in opposite orders, each by more than any stated margin, and it's otherwise too close to tell if one is within that margin. Signs are counted likewise. A percentage is null where the mean size is within the margin. Agreement between methods doesn't show that they're right.", "quantities": [{"quantity": "the level above the valence band, in eV", "methods_and_checks": ["DFT, in supercells of 120 to 224 sites, with the screened hybrid HSE06, r²SCAN with 1/ε∞ of exact exchange (DD-r²SCAN), the middle-range hybrid HISS and plain r²SCAN. Each has its own band edges and its own curves, along the line between the two charges' minima. A small v is a vacancy. HSE06's levels passed their lab check, missing 55 measured ones, mostly in Si, Ge and GaN, by 0.13 eV on average (10% of the gap), while HISS's and r²SCAN's failed it. HSE06's differences within a host missed by 0.14 eV, nearly their own mean size, its only three in oxides were about 0.4 eV too shallow, and no gate oxide or silicon nitride was checked."], "members": [{"member": "(+1/0)", "HSE06": 0.71, "DD-r²SCAN": 0.86, "HISS": 0.92, "r²SCAN": 0.4}, {"member": "(0/-1)", "HSE06": 1.62, "DD-r²SCAN": 1.79, "HISS": 1.88, "r²SCAN": 1.27}], "agreement": {"margin": 0.03, "all methods": {"on_each_member's_sign": {"agree": 2, "disagree": 0}, "on_each_pair's_order": {"agree": 1, "disagree": 0}}, "DD-r²SCAN against HSE06": {"on_each_member's_sign": {"agree": 2, "disagree": 0}, "on_each_pair's_order": {"agree": 1, "disagree": 0}, "mean_difference": 0.16, "mean_absolute_difference_as_percent_of_the_mean_size": 13.7, "mean_absolute_difference_in_changes_between_members_as_percent_of_their_mean_size": 2.2}, "HISS against HSE06": {"on_each_member's_sign": {"agree": 2, "disagree": 0}, "on_each_pair's_order": {"agree": 1, "disagree": 0}, "mean_difference": 0.235, "mean_absolute_difference_as_percent_of_the_mean_size": 20.2, "mean_absolute_difference_in_changes_between_members_as_percent_of_their_mean_size": 5.5}, "r²SCAN against HSE06": {"on_each_member's_sign": {"agree": 2, "disagree": 0}, "on_each_pair's_order": {"agree": 1, "disagree": 0}, "mean_difference": -0.33, "mean_absolute_difference_as_percent_of_the_mean_size": 28.3, "mean_absolute_difference_in_changes_between_members_as_percent_of_their_mean_size": 4.4}}}, {"quantity": "the mean of the two charges' relaxation energies, in eV", "methods_and_checks": ["DFT, in supercells of 120 to 224 sites, with the screened hybrid HSE06, r²SCAN with 1/ε∞ of exact exchange (DD-r²SCAN), the middle-range hybrid HISS and plain r²SCAN. Each has its own band edges and its own curves, along the line between the two charges' minima. A small v is a vacancy. These missed their lab check: 20 in HSE06, mostly in GaN, were too large by 0.17 eV on average (53% of their mean), as an offset and not a factor, though changes within a host were good to 28%."], "members": [{"member": "(+1/0)", "note": "HSE06's rests on an extended curve.", "HSE06": 0.18, "DD-r²SCAN": 0.19, "HISS": 0.22, "r²SCAN": 0.1}, {"member": "(0/-1)", "HSE06": 0.18, "DD-r²SCAN": 0.19, "HISS": 0.21, "r²SCAN": 0.12}], "agreement": {"margin": 0.03, "all methods": {"on_each_member's_sign": {"agree": 2, "disagree": 0}, "on_each_pair's_order": {"agree": 0, "disagree": 0, "too_close_to_tell": 1}}, "DD-r²SCAN against HSE06": {"on_each_member's_sign": {"agree": 2, "disagree": 0}, "on_each_pair's_order": {"agree": 0, "disagree": 0, "too_close_to_tell": 1}, "mean_difference": 0.01, "mean_absolute_difference_as_percent_of_the_mean_size": 5.6, "mean_absolute_difference_in_changes_between_members_as_percent_of_their_mean_size": null}, "HISS against HSE06": {"on_each_member's_sign": {"agree": 2, "disagree": 0}, "on_each_pair's_order": {"agree": 0, "disagree": 0, "too_close_to_tell": 1}, "mean_difference": 0.035, "mean_absolute_difference_as_percent_of_the_mean_size": 19.4, "mean_absolute_difference_in_changes_between_members_as_percent_of_their_mean_size": null}, "r²SCAN against HSE06": {"on_each_member's_sign": {"agree": 2, "disagree": 0}, "on_each_pair's_order": {"agree": 0, "disagree": 0, "too_close_to_tell": 1}, "mean_difference": -0.07, "mean_absolute_difference_as_percent_of_the_mean_size": 38.9, "mean_absolute_difference_in_changes_between_members_as_percent_of_their_mean_size": null}}}]}